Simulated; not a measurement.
{"formula": "C9H14O3", "space_group": "P-1", "property": "electric field gradients and quadrupole couplings", "method": {"name": "r²SCAN+rVV10", "program": "dft", "known_error": "In our tests on 74 crystals, 83 quadrupole couplings of various elements lay typically 10% from the measured ones, and within 25% four times in five, though small ones can be far off."}, "notes": ["The gradients are for atoms at rest. Vzz is the tensor's principal value of largest size. A coupling is the size of eQVzz/h, for the isotope's tabulated quadrupole moment Q (Stone, IAEA, INDC(NDS)-0833, 2021). A site's number counts its element's sites in the structure's order.", "Our tests had no ²H. Where water or a CH₃, NH₃ or NH₄ group turns, a measured coupling is an average, and can be far smaller.", "The remaining notes are on the crystal's structure and ground state.", "In a crystal of molecules, the gap in r²SCAN+rVV10 was typically 35 to 45% narrower than by G₀W₀ in our tests."], "caution": "Some of these results are doubtful; see the notes after them.", "values": {"sites": {"C1": {"Vzz_1e21_V_per_m2": 4.84, "asymmetry": 0.29}, "C2": {"Vzz_1e21_V_per_m2": 3.82, "asymmetry": 0.24}, "C3": {"Vzz_1e21_V_per_m2": -0.54, "asymmetry": 0.65}, "C4": {"Vzz_1e21_V_per_m2": 0.32, "asymmetry": 0.61}, "C5": {"Vzz_1e21_V_per_m2": 3.93, "asymmetry": 0.23}, "C6": {"Vzz_1e21_V_per_m2": 0.72, "asymmetry": 0.53}, "C7": {"Vzz_1e21_V_per_m2": 1.76, "asymmetry": 0.57}, "C8": {"Vzz_1e21_V_per_m2": -0.49, "asymmetry": 0.57}, "C9": {"Vzz_1e21_V_per_m2": 4.94, "asymmetry": 0.23}, "H1": {"Vzz_1e21_V_per_m2": 2.63, "asymmetry": 0.06, "isotope": "2H", "quadrupole_coupling_size_MHz": 0.182, "highest_NQR_line_MHz": 0.139}, "H2": {"Vzz_1e21_V_per_m2": 2.67, "asymmetry": 0.09, "isotope": "2H", "quadrupole_coupling_size_MHz": 0.185, "highest_NQR_line_MHz": 0.143}, "H3": {"Vzz_1e21_V_per_m2": 2.77, "asymmetry": 0.04, "isotope": "2H", "quadrupole_coupling_size_MHz": 0.191, "highest_NQR_line_MHz": 0.145}, "H4": {"Vzz_1e21_V_per_m2": 2.6, "asymmetry": 0.03, "isotope": "2H", "quadrupole_coupling_size_MHz": 0.18, "highest_NQR_line_MHz": 0.136}, "H5": {"Vzz_1e21_V_per_m2": 2.67, "asymmetry": 0.07, "isotope": "2H", "quadrupole_coupling_size_MHz": 0.185, "highest_NQR_line_MHz": 0.142}, "H6": {"Vzz_1e21_V_per_m2": 2.71, "asymmetry": 0.05, "isotope": "2H", "quadrupole_coupling_size_MHz": 0.187, "highest_NQR_line_MHz": 0.143}, "H7": {"Vzz_1e21_V_per_m2": 2.68, "asymmetry": 0.07, "isotope": "2H", "quadrupole_coupling_size_MHz": 0.185, "highest_NQR_line_MHz": 0.142}, "H8": {"Vzz_1e21_V_per_m2": 3.09, "asymmetry": 0.19, "isotope": "2H", "quadrupole_coupling_size_MHz": 0.214, "highest_NQR_line_MHz": 0.171}, "H9": {"Vzz_1e21_V_per_m2": 2.72, "asymmetry": 0.03, "isotope": "2H", "quadrupole_coupling_size_MHz": 0.188, "highest_NQR_line_MHz": 0.142}, "H10": {"Vzz_1e21_V_per_m2": 2.77, "asymmetry": 0.04, "isotope": "2H", "quadrupole_coupling_size_MHz": 0.191, "highest_NQR_line_MHz": 0.145}, "H11": {"Vzz_1e21_V_per_m2": 2.8, "asymmetry": 0.08, "isotope": "2H", "quadrupole_coupling_size_MHz": 0.193, "highest_NQR_line_MHz": 0.149}, "H12": {"Vzz_1e21_V_per_m2": 3.3, "asymmetry": 0.16, "isotope": "2H", "quadrupole_coupling_size_MHz": 0.228, "highest_NQR_line_MHz": 0.18}, "H13": {"Vzz_1e21_V_per_m2": 2.6, "asymmetry": 0.04, "isotope": "2H", "quadrupole_coupling_size_MHz": 0.18, "highest_NQR_line_MHz": 0.137}, "H14": {"Vzz_1e21_V_per_m2": 2.75, "asymmetry": 0.03, "isotope": "2H", "quadrupole_coupling_size_MHz": 0.19, "highest_NQR_line_MHz": 0.144}, "O1": {"Vzz_1e21_V_per_m2": -15.6, "asymmetry": 0.96, "Vzz_axis": "at 86° to the line to its nearest atom, an H", "isotope": "17O", "quadrupole_coupling_size_MHz": 9.68, "highest_NQR_line_MHz": 2.58}, "O2": {"Vzz_1e21_V_per_m2": -17.5, "asymmetry": 0.16, "Vzz_axis": "at 89° to its shortest bond (to C)", "isotope": "17O", "quadrupole_coupling_size_MHz": 10.8, "highest_NQR_line_MHz": 3.24}, "O3": {"Vzz_1e21_V_per_m2": -15.9, "asymmetry": 0.93, "Vzz_axis": "at 89° to the line to its nearest atom, an H", "isotope": "17O", "quadrupole_coupling_size_MHz": 9.87, "highest_NQR_line_MHz": 2.64}}}, "structure": {"cell": {"a": 5.824, "b": 5.931, "c": 13.569, "alpha": 91.65, "beta": 90.95, "gamma": 116.86}, "sites": [["C", "2i", 0.0131, 0.2662, 0.1293], ["C", "2i", 0.0545, 0.3033, 0.4127], ["C", "2i", 0.0708, 0.7665, 0.7664], ["C", "2i", 0.1391, 0.2648, 0.3101], ["C", "2i", 0.1807, 0.0268, 0.3068], ["C", "2i", 0.1931, 0.8457, 0.9487], ["C", "2i", 0.2636, 0.3949, 0.1075], ["C", "2i", 0.3902, 0.4977, 0.2888], ["C", "2i", 0.4668, 0.5098, 0.1825], ["H", "2i", 0.0269, 0.4746, 0.414], ["H", "2i", -0.0032, 0.86, 0.3159], ["H", "2i", 0.1189, 0.7978, 0.0225], ["H", "2i", 0.1394, 0.6244, 0.7508], ["H", "2i", 0.2038, 0.3305, 0.4683], ["H", "2i", 0.238, 0.9515, 0.7612], ["H", "2i", 0.2516, 0.0038, 0.2349], ["H", "2i", 0.2774, 0.9856, 0.4431], ["H", "2i", 0.2889, 0.0514, 0.9431], ["H", "2i", 0.3391, 0.7805, 0.9365], ["H", "2i", 0.3178, 0.4168, 0.0309], ["H", "2i", 0.3239, 0.9141, 0.5953], ["H", "2i", 0.3704, 0.6702, 0.3061], ["H", "2i", 0.451, 0.4917, 0.6639], ["O", "2i", 0.1737, 0.9096, 0.5596], ["O", "2i", 0.3046, 0.3789, 0.8391], ["O", "2i", 0.3646, 0.0391, 0.3802]], "relaxed_in": "r²SCAN+rVV10", "starting_structure": "a measured one from the Crystallography Open Database"}, "ground_state": {"method": "r²SCAN+rVV10", "program": "dft", "energy_above_hull_meV_per_atom": 151, "magnetic_order": "none"}, "notes_on_the_results": {"notes": ["By Löwdin's projections, O1's p orbital along the axis of Vzz holds 1.91 electrons, and the two across it 1.50 each on average; O2's p orbital along the axis of Vzz holds 1.86 electrons, and the two across it 1.45 each on average; O3's p orbital along the axis of Vzz holds 1.92 electrons, and the two across it 1.50 each on average. These counts move charge from anions to cations, so they compare only between sites with like neighbours, and to about 0.03 electron. In our tests such counts followed large changes of a gradient, but not always those of about 10%.", "Where the asymmetry is near 1, Vzz's sign and axis say little.", "The remaining notes are on the crystal's structure and ground state.", "Its volume ends 8% smaller than in the measured structure from which it began. The calculation leaves out thermal and zero-point expansion."]}, "run_times": {"this_property": ["r²SCAN+rVV10 single point with electric field gradients (52 atoms, 120 k-points): 11 s on 16 vCPUs (AMD EPYC).", "r²SCAN+rVV10 single point (52 atoms, 120 k-points): 18 s on 16 vCPUs (AMD EPYC).", "Together these used 7.7 vCPU-minutes."]}}